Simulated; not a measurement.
{"formula": "SrNb2O6", "space_group": "Pbam", "property": "Seebeck coefficient against doping and temperature", "of": {"carriers": "holes"}, "method": {"name": "Boltzmann equation at a constant relaxation time, on HSE06's bands with spin–orbit coupling, as our own script fitted them to its levels and r²SCAN's", "program": "The DFT code and BoltzTraP2 26.3.1", "known_error": "In our only tests with gaps over 1 eV in r²SCAN, on three oxides and TiCoSb, whose gaps reach 2.2 eV, it fell short of all 14 measured coefficients, typically by a third. Our checks add no k-points between the lines that a note describes, so a value can occasionally be off by several times what they show, above all where many bands cross near an edge, as in a supercell."}, "notes": ["Each mass is that of one parabolic band with as many holes and the same conductivity or Seebeck coefficient.", "The values without an axis are for grains of all orientations side by side.", "While one sign of carrier conducts, the coefficient depends on how the relaxation time changes with energy, and not on its length. The second set of values has scattering in proportion to the density of states, which in doped crystals missed measurements by more, nearly always falling short, and sometimes had the wrong sign.", "Doping only moves the Fermi level in the static crystal's bands, which is crude at 10²¹ per cm³. Phonon drag and polarons are left out, and whether the crystal can be so doped or so heated isn't calculated.", "The remaining notes are on the crystal's structure and ground state.", "In a wide-gap oxide of Ti, V, Nb, Ta, Mo or W, the gap in r²SCAN is typically 0 to 15% below the measured edge of absorption, by our tests."], "caution": "Some of these results are doubtful; see the notes after them.", "structure": {"cell": {"a": 5.862, "b": 10.669, "c": 3.847}, "sites": [["Sr", "2a", 0, 0, 0], ["Nb", "4h", 0.0452, 0.3519, 0.5], ["O", "4g", 0.1023, 0.3606, 0], ["O", "4h", 0.1031, 0.8024, 0.5], ["O", "4h", 0.2102, 0.54, 0.5]], "relaxed_in": "r²SCAN", "starting_structure": "a guess, made by putting other elements into another crystal's structure, and relaxing or resizing it with learned potentials"}, "values": {"net_doping_per_cm3": [1e+18, 1e+19, 1e+20, 1e+21], "seebeck_coefficient_microvolt_per_K": {"300 K": [673, 476, 284, 118], "600 K": [767, 569, 372, 183], "900 K": [811, 613, 415, 221]}, "seebeck_coefficient_with_scattering_by_density_of_states_microvolt_per_K": {"300 K": [568, 372, 191, 82], "600 K": [707, 509, 316, 151], "900 K": [770, 572, 375, 190]}, "seebeck_coefficient_by_axis_microvolt_per_K": {"a": {"300 K": [622, 425, 235, 69], "600 K": [706, 508, 310, 121], "900 K": [756, 558, 360, 170]}, "b": {"300 K": [674, 476, 283, null], "600 K": [757, 558, 361, null], "900 K": [null, null, null, null]}, "c": {"300 K": [684, 487, 295, 130], "600 K": [778, 580, 383, 192], "900 K": [819, 620, 422, 226]}}, "conductivity_over_relaxation_time_1e18_per_ohm_m_s": {"300 K": [0.013, 0.13, 1.2, 11], "600 K": [0.011, 0.11, 1.1, 9.9], "900 K": [0.0096, 0.096, 0.96, 9.2]}, "conductivity_over_relaxation_time_by_axis_1e18_per_ohm_m_s": {"a": {"300 K": [0.0053, 0.053, 0.48, 2.9], "600 K": [0.0028, 0.028, 0.27, 2.0], "900 K": [0.0019, 0.019, 0.19, 1.6]}, "b": {"300 K": [0.009, 0.09, 0.88, 7.6], "600 K": [0.0071, 0.071, 0.7, null], "900 K": [null, null, null, null]}, "c": {"300 K": [0.024, 0.24, 2.3, 22], "600 K": [0.022, 0.22, 2.2, 21], "900 K": [0.021, 0.21, 2.1, 20]}}, "fermi_level_below_the_valence_band_top_eV": {"300 K": [-0.13, -0.07, 0.0, 0.08], "600 K": [-0.33, -0.21, -0.09, 0.05], "900 K": [-0.54, -0.37, -0.18, 0.01]}, "conductivity_mass_in_electron_masses": {"300 K": [2.2, 2.2, 2.3, 2.6], "600 K": [2.7, 2.7, 2.7, 2.9], "900 K": [2.9, 2.9, 2.9, 3.1]}, "seebeck_mass_in_electron_masses": {"300 K": [4.0, 4.0, 4.2, 4.4], "600 K": [4.2, 4.2, 4.2, 4.1], "900 K": [3.9, 3.9, 3.9, 3.8]}, "highest_power_factor_over_relaxation_time_1e10_W_per_m_K2_s": {"300 K": 16, "600 K": 33, "900 K": 45}, "doping_at_that_power_factor_per_cm3": {"300 K": 6e+20, "600 K": 1e+21, "900 K": 1e+21}, "seebeck_coefficient_at_that_power_factor_microvolt_per_K": {"300 K": 148, "600 K": 183, "900 K": 221}, "gap_of_these_bands_eV": 4.12}, "ground_state": {"method": "r²SCAN", "program": "dft", "energy_above_hull_meV_per_atom": 22, "magnetic_order": "none"}, "notes_on_the_results": {"notes": ["The bands are r²SCAN's, corrected by a fit to HSE06's own levels at 42 k-points. Near the edges the fit misses a point that is left out of it by about 2 meV, on average.", "The bands have a gap of 4.12 eV, against a gap of 3.12 eV in r²SCAN with spin–orbit coupling.", "Within 0.3 eV of their top, the valence bands have maxima at the zone-boundary point k = (0, 0, 0.5) (one valley), at a point near k = (0.13, 0, 0.5) (2 valleys, 0.05 eV lower), at the zone-boundary point k = (0.5, 0, 0.5) (one valley, 0.09 eV lower) and at the zone-boundary point k = (0, 0.5, 0.5) (one valley, shared by 2 bands, 0.18 eV lower). Here k is in the reciprocal axes of the conventional cell. Valleys with a barrier of under 15 meV between them count as one. Where two bands cross, the interpolation can make the crossing look like a valley.", "The sums count the calculated bands' states within 1.2 eV of the band edges, with BoltzTraP2's limit on the Fermi function's argument (fd._FD_XMAX) set to 60. For the second set, our script finds the mean squared velocity at each energy in bins of 0.005 meV, on up to eight randomly shifted k-meshes.", "BoltzTraP2 interpolated the bands from 783 k-points that symmetry leaves distinct, and misses further points near the edges by about 1 meV. The crystal's lattice planes lie up to 10.7 Å apart, so each k-point near a band edge was put on a line of 16 across the zone, at right angles to those planes. As a check, the sums were repeated with lines of half as many, and with a Fourier series that is smoother from one line to the next, each time with other random shifts. That changes the given tables of Seebeck coefficients and conductivities by 5% or less, with a coefficient's size taken as at least 86 μV/K and at most 500. Any that it changes by over 5%, or doesn't give, is null, as is an axis's coefficient wherever its conductivity is. So is any mass or power factor that rests on one, or itself changes by over 10%, or whose best doping isn't settled.", "The highest power factor is sought among the dopings of 10¹⁷ to 10²¹ per cm³ that give the coefficient the carriers' own sign, and leave the Fermi level within 0.5 eV of the gap. At 600 and 900 K it is still rising at one of those limits.", "The remaining notes are on the crystal's structure and ground state.", "The crystal lies 22 meV per atom above another structure of this formula, a measured one (COD 1530911) in space group P2_1/c."]}, "run_times": {"this_property": ["r²SCAN+SOC single point with band energies, 6 runs (18 atoms, 40 k-points): from 17 s (bands at 10 k-points) to 61 s (bands at 71 k-points) on 16 vCPUs, summing to 3.6 min.", "Gaussian-process model of a hybrid's correction to the bands, 3 runs: 1 to 2 s each on 4 vCPUs (Intel Xeon), summing to 4 s.", "HSE06+SOC single point with band energies, 3 runs (18 atoms, 30 k-points, light settings): from 57 s (bands at 12 k-points) to 86 s (bands at 9 k-points) on 32 vCPUs (Intel Xeon), summing to 3.6 min.", "r²SCAN+SOC single point with band energies, 6 runs (18 atoms, 40 k-points, bands at 96 k-points): 39 s to 3.6 min each on 16 vCPUs (Intel Xeon), summing to 8.4 min.", "BoltzTraP2, band interpolation and Boltzmann transport, 3 runs (18 atoms, 16 bands): from 37 s to 51 s (both of those: 783 irreducible k-points) on 4 vCPUs (Intel Xeon), summing to 2.2 min.", "BoltzTraP2, band interpolation and search for valleys (18 atoms, 16 bands, 213 irreducible k-points): 3 s on 4 vCPUs (Intel Xeon).", "Together these used 5.3 vCPU-hours."]}}